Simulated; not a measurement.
{"formula": "ScBi", "space_group": "Fm-3m", "property": "Seebeck coefficient against doping and temperature", "of": {"carriers": "holes"}, "method": {"name": "Boltzmann equation at a constant relaxation time, on r²SCAN's bands with spin–orbit coupling and without rVV10", "program": "The DFT code and BoltzTraP2 26.3.1", "known_error": "In our tests on six undoped semimetals at 300 K, it had the wrong sign in four, and missed the measured coefficients by 9 to 177 μV/K. In later tests with the DFT code on ScAs and WSi₂, whose bands overlap by over 1 eV, it had the right signs, and missed their small coefficients by up to 7 μV/K. Our only test on a doped crystal whose bands overlap by over 0.1 eV in r²SCAN was Cu₃SbSe₄, which is really a semiconductor, and there it missed measured coefficients by up to 340 μV/K."}, "notes": ["Each mass is that of one parabolic band with as many holes and the same conductivity or Seebeck coefficient. Those are of the holes alone, and count the undoped crystal's own among them.", "While one sign of carrier conducts, the coefficient depends on how the relaxation time changes with energy, and not on its length. The second set of values has scattering in proportion to the density of states, which in doped crystals missed measurements by more, nearly always falling short, and sometimes had the wrong sign. Among undoped semimetals it had the measured sign in CoSi, NbP, NbAs, TaAs and ScAs, but on r²SCAN's bands not in Fe₂VAl.", "Doping only moves the Fermi level in the static crystal's bands, which is crude at 10²¹ per cm³. Phonon drag and polarons are left out, and whether the crystal can be so doped or so heated isn't calculated.", "The remaining notes are on the crystal's structure and ground state.", "A real form can lie above another if it is made at high pressure or temperature. DFT can also misrank two forms, as r²SCAN puts rutile above anatase, and hcp Co above bcc."], "caution": "Some of these results are doubtful; see the notes after them.", "structure": {"cell": {"a": 5.983}, "sites": [["Sc", "4a", 0, 0, 0], ["Bi", "4b", 0.5, 0.5, 0.5]], "relaxed_in": "r²SCAN+rVV10", "starting_structure": "a calculated one from the Materials Project"}, "values": {"net_doping_per_cm3": [1e+18, 1e+19, 1e+20, 1e+21], "seebeck_coefficient_microvolt_per_K": {"300 K": [-6, -6, -5, -3], "600 K": [-11, -11, -11, -5], "900 K": [-16, -15, -15, -6]}, "seebeck_coefficient_with_scattering_by_density_of_states_microvolt_per_K": {"300 K": [3, 3, 3, 2], "600 K": [6, 6, 6, 5], "900 K": [9, 9, 9, 7]}, "conductivity_over_relaxation_time_1e18_per_ohm_m_s": {"300 K": [140, 140, 140, 130], "600 K": [140, 140, 140, 130], "900 K": [140, 140, 140, 130]}, "undoped_seebeck_coefficient_microvolt_per_K": {"300 K": -6, "600 K": -11, "900 K": -16}, "undoped_seebeck_coefficient_with_scattering_by_density_of_states_microvolt_per_K": {"300 K": 3, "600 K": 6, "900 K": 9}, "undoped_conductivity_over_relaxation_time_1e18_per_ohm_m_s": {"300 K": 140, "600 K": 140, "900 K": 140}, "undoped_carriers_of_each_sign_per_cm3": {"300 K": 8.7e+20, "600 K": 8.9e+20, "900 K": 9.4e+20}, "fermi_level_below_the_valence_band_top_eV": {"300 K": [0.69, 0.69, 0.7, 0.85], "600 K": [0.69, 0.69, 0.7, 0.85], "900 K": [0.7, 0.7, 0.71, 0.85]}, "conductivity_mass_in_electron_masses": {"300 K": [0.36, 0.36, 0.36, 0.42], "600 K": [0.37, 0.37, 0.37, 0.42], "900 K": [0.38, 0.38, 0.38, 0.43]}, "seebeck_mass_in_electron_masses": {"300 K": [0.43, 0.43, 0.43, 0.48], "600 K": [0.43, 0.43, 0.44, 0.48], "900 K": [0.44, 0.44, 0.45, 0.5]}, "overlap_of_these_bands_eV": 1.11}, "ground_state": {"method": "r²SCAN+rVV10", "program": "dft", "energy_above_hull_meV_per_atom": 6, "magnetic_order": "none"}, "notes_on_the_results": {"notes": ["The undoped crystal's own electrons and holes change the coefficient by 10 μV/K or more up to 10²¹ per cm³ at 300 K, up to 10²¹ at 600 K and up to 10²¹ at 900 K, and the second set's often at heavier doping and lower temperature too. Those values, of which some even have their sign reversed, hang on the overlap, and on giving electrons and holes the same relaxation time. r²SCAN can close a real gap. HSE06 gives these bands no gap.", "The bands have an overlap of 1.11 eV, against an overlap of 1.13 eV without spin–orbit coupling. A narrow gap or an overlap can change much with the method, and these results with it.", "Within 0.3 eV of their top, the valence bands have maxima at Γ (one valley, shared by 2 bands).", "BoltzTraP2 interpolated the bands from 625 k-points that symmetry leaves distinct, and misses further points in and around the overlap by about 1 meV.", "If the real crystal has a gap, even HSE06 may leave it too narrow or closed, since the structure was relaxed without one, which can move the bonds that set it.", "The undoped values hang on the overlap, and the coefficient above all on the assumption that electrons and holes have the same relaxation time. At 300, 600 and 900 K the two sets disagree even in its sign, so the bands alone don't settle it.", "No doping that was calculated gives the coefficient the carriers' own sign, so they have no power factor.", "The remaining notes are on the crystal's structure and ground state.", "The crystal lies 6 meV per atom above another structure of this formula, one from our own calculations in space group P6_3/mmc.", "Spin–orbit coupling takes the ground state's density of states at the Fermi level from 0.16 to 0.19 per eV per atom."]}, "run_times": {"this_property": ["r²SCAN single point, 2 runs (2 atoms): 4 s (6×6×6 k-mesh) and 6 s (16×16×16 k-mesh) on 4 vCPUs (AMD EPYC).", "r²SCAN single point with band energies (2 atoms, 9×9×9 k-mesh, bands at 145 k-points): 5 s on 4 vCPUs (AMD EPYC).", "r²SCAN+SOC single point with band energies, 4 runs (2 atoms, 1,024 k-points): from 7 s (bands at 35 k-points) to 18 s (bands at 245 k-points) on 4 vCPUs (AMD EPYC), summing to 54 s.", "BoltzTraP2, band interpolation and Boltzmann transport (2 atoms, 8 bands, 625 irreducible k-points): 41 s on 4 vCPUs (AMD EPYC).", "BoltzTraP2, band interpolation and search for valleys (2 atoms, 8 bands, 625 irreducible k-points): 45 s on 4 vCPUs (AMD EPYC).", "Together these used 10 vCPU-minutes."]}}